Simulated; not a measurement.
{"step": "W(N(CH3)2)* → W* + N(CH3)2*", "face": "tetragonal WSi₂(112)", "about": "Part of a network of reactions for the thermal atomic layer deposition of WSi2 on itself. The slab was cut from the crystal at rev-vdW-DF2's lattice (a = 3.226, c = 7.858 Å), and is 8.4 Å thick, with its lowest 57% of atoms held and Si outermost. In rev-vdW-DF2 it had the lowest surface energy of 19 endings of 9 low-index faces that aren't polar, each in its smallest cell, at chemical potentials midway between those of the film's equilibria with its two neighbouring solids. In rev-vdW-DF2's tests of this slab with Cl, CO and an adatom, a finer k-mesh than the energies' moved an energy of adsorption by up to 0.005 eV (0.3%), a wider cell (where the site was the same) by 0.04 eV (2.4%), and more held layers by 0.09 eV (5.5%), where the percentages are of those energies' mean size. Its outer atoms shift off their symmetric places, in patterns that lie within 0.02 eV a cell of one another. The film is taken to be this form of the crystal, though it may grow in another, or be amorphous.", "method": "Plane-wave PAW DFT in our DFT code. rev-vdW-DF2 made the structures and vibrations, from starts that learned potentials proposed, and r²SCAN+rVV10, optB88-vdW and RPBE are single points on those structures. optB88-vdW is close kin to rev-vdW-DF2, so their agreement shows little, and RPBE has no dispersion, so it binds large fragments too weakly. A star marks what is adsorbed. Each fragment is alone in its cell on a clean face, where a film that grows is crowded and rough. Energies are electronic, with no zero-point energy unless they say so. The slab is W24Si60, with its lowest 48 atoms held, in a cell of 1.24 nm² by 27.5 Å, with a dipole correction. Its k-mesh is 2×2 shifted for structures and 3×3 for energies, which are extrapolated from a Gaussian smearing of 0.2 eV. Each energy had a search for lower electronic states. rev-vdW-DF2's also tested for a magnet, and the other methods have spin only where it found one. Wavenumbers are with the slab held still, so by the reduced mass the stretch of a bond to one of its atoms is too low, by up to about half where that atom is much the lighter. Reactants and products are each at their lowest found, and apart, from runs that aren't among those timed here. Atoms count as bonded within 1.22 times the sum of their covalent radii plus 0.1 Å, and hollows of different stacking aren't told apart.", "search": "The learned potential PET-MAD began 18 scans and 40 guesses with the bonds half made, and refined the lowest, which it also tried at 24 other places. Another learned potential climbed from 32 copies of the lowest tops. DFT tried 2 of the lowest paths, and a lower one may exist. Moves between sites and conformers are taken to be faster than the step. One calculator jumped between all these structures, which is the likely cause of any warning on its trajectory's energy.", "known_errors": ["Against 15 barriers of small molecules on Ru, Rh, Ir and NiAl, derived from measurements (three are those of functionals that match molecular beams, one of them RPBE), the mean absolute error was 0.41 eV (46% of the mean size) in rev-vdW-DF2, 0.50 (55%) in r²SCAN+rVV10, 0.35 (39%) in optB88-vdW and 0.16 (18%) in RPBE. On average rev-vdW-DF2 put the 7 from the gas 0.56 eV (77%) too low, the 5 splittings on the surface 0.29 eV (31%) too low and the 3 recombinations 0.28 eV (22%) too high. In rev-vdW-DF2, 29 differences between them of over 0.2 eV (0.87 on average) were 58% off, and 86% had the right sign. So rev-vdW-DF2 missed our pass mark (0.2 eV and 25%, with differences under 50% off and 85% right in sign). RPBE met it. Trends between faces are barely tested. No measured case had a halogen, a precursor or a large ligand, or was on Mo or a silicide.", "In all 26 whole reactions that were checked against tabulated enthalpies (of metal halides, carbonyls and RuO₄), all four methods put the way from the gaseous precursor to the film too far uphill, by a mean 1.6 to 1.9 eV a molecule (47% to 57% of the mean size). Their spread doesn't show this error, and how it's shared among the steps is unknown.", "A random 162 steps were searched again on PET-MAD alone, about three times as hard and from another seed. In rev-vdW-DF2 its top was over 0.1 eV lower (about 14% of a typical barrier) in 24, and that much higher in 11. Only 10 of the lower ones were converged saddles that lead to the products, and those were at most 0.5 eV lower.", "As a test of the program alone, VASP made r²SCAN+rVV10 single points on the same structures for 1099 steps of smaller fragments without spin. Its barriers differed from our DFT code's by a mean 0.004 eV (0.6% of their mean size), and by at most 0.03."], "outcome": "The top is a saddle that was converged on DFT's forces, with a negative curvature along its mode. DFT relaxations from its two sides gave the structures before and after it. Those could stop at 0.05 eV/Å, so either may be a shelf and no true minimum.", "top_above_the_reactants_eV": {"rev-vdW-DF2": 1.23, "r²SCAN+rVV10": 1.39, "optB88-vdW": 1.23, "RPBE": 1.57, "range": "0.34 eV, 25% of their mean size (0.16 eV without RPBE)"}, "reaction_energy_eV": {"rev-vdW-DF2": 0.63, "r²SCAN+rVV10": 0.69, "optB88-vdW": 0.6, "RPBE": 0.75, "range": "0.15 eV, 22% of their mean size (0.09 eV without RPBE)", "signs": "agree"}, "rates": {"about": "By transition-state theory, at kT/h over the highest in free energy of the top and the two sides, with no tunnelling, diffusion or count of equivalent paths. Where two fragments meet, a constant is per site, and is to be multiplied by both coverages. The adsorbate's atoms vibrate harmonically on a rigid slab, with imaginary modes and those under 50 cm⁻¹ raised to that, which understates the entropy of what is loosely bound.", "°C": [200, 300, 400], "forward": {"rev-vdW-DF2_zero_point_change_to_the_top_eV": 0.01, "rev-vdW-DF2_prefactor_over_the_top_at_300_°C_per_s": "1.7e+11", "log10_rate_constant_per_s": {"rev-vdW-DF2": [-2.0, 0.3, 1.9], "r²SCAN+rVV10": [-3.6, -1.1, 0.8], "optB88-vdW": [-2.0, 0.3, 1.9], "RPBE": [-5.6, -2.7, -0.6], "range": [3.6, 3.0, 2.5], "range_without_RPBE": [1.6, 1.4, 1.1]}}, "backward": {"rev-vdW-DF2_zero_point_change_to_the_top_eV": 0.0, "rev-vdW-DF2_prefactor_over_the_top_at_300_°C_per_s": "3.1e+11", "log10_rate_constant_per_s": {"rev-vdW-DF2": [5.1, 6.2, 7.0], "r²SCAN+rVV10": [4.1, 5.4, 6.3], "optB88-vdW": [4.8, 6.0, 6.8], "RPBE": [2.8, 4.3, 5.4], "range": [2.3, 1.9, 1.6], "range_without_RPBE": [1.0, 0.8, 0.7]}}}, "in_rev-vdW-DF2": {"apart": {"W(N(CH3)2)*": "W to 5 Si and 2 W", "W*": "W to 5 Si and 2 W", "N(CH3)2*": "N to 1 Si"}, "along_the_path": {"before": {"eV_against_the_top_on_the_structures_mesh": -0.95, "parting_W1–N6_Å": 2.27, "bonded": "W to 5 Si and 2 W; N to 1 Si"}, "top": {"eV_against_the_top_on_the_structures_mesh": 0.0, "parting_W1–N6_Å": 3.99, "bonded": "W to 5 Si and 2 W; N to 2 Si"}, "after": {"eV_against_the_top_on_the_structures_mesh": 0.0, "parting_W1–N6_Å": 4.05, "bonded": "W to 5 Si and 2 W; N to 2 Si"}}, "at_the_top": {"bonds_to_the_slab_Å": {"W1–Si(s)": [2.44, 2.45, 2.47, 2.54, 2.55], "W1–W(s)": [3.04, 3.21], "N6–Si(s)": [1.89, 2.25]}, "own_bonds_Å": {"C2–N6": 1.47, "N6–C7": 1.48}, "bader_charge_e": -0.77, "bader_charges_e": {"W1": -0.07, "C2": 0.3, "N6": -1.36, "C7": 0.29}, "work_function_eV": {"clean": 4.63, "with_it": 3.98}, "d_band_centre_of_the_bonded_atoms_when_clean_eV": -0.31, "largest_move_of_a_slab_atom_Å": 0.27, "wavenumbers_cm-1": "50 117 123 138 143 159 196 219 256 278 338 483 875 1014 1062 1111 1122 1199 1375 1399 1409 1424 1438 1445 2897 2903 2962 2966 3002 3013", "structure_Å": "W1 0.00 0.00 0.60; C2 -3.24 2.73 2.20; H3 -4.13 3.12 2.71; H4 -2.86 3.48 1.51; H5 -2.47 2.52 2.97; N6 -3.59 1.50 1.47; C7 -4.12 0.49 2.41; H8 -5.00 0.90 2.92; H9 -4.41 -0.41 1.86; H10 -3.36 0.22 3.16; Si(s) -0.11 0.08 -1.84; W(s) 2.36 -0.71 -1.19; W(s) -0.88 2.52 -1.18; Si(s) -1.68 -1.55 -0.50; Si(s) 1.53 1.67 -0.38; Si(s) 0.73 -2.29 0.13; Si(s) -2.36 0.87 0.19; Si(s) -4.89 1.62 -0.37"}}, "doubts": ["Some of these results are doubtful; see the notes after them."], "notes_on_the_results": {"doubts": ["On a rigid slab the saddle has no imaginary mode, so its lowest one is left out of the rates."]}, "run_times": ["a search for a fragment's poses with the learned potential PET-MAD (94 atoms): 858 s on 16 vCPUs (Intel Xeon).", "a search for a step's saddles with the learned potential PET-MAD (94 atoms): 3,343 s on 16 vCPUs (Intel Xeon).", "rev-vdW-DF2 search for a saddle and its ends in our DFT code, with the learned potential PET-MAD choosing the steps (94 atoms): 721 s on 16 vCPUs (AMD EPYC).", "rev-vdW-DF2 relaxation of a slab in our DFT code (84 atoms): 26 s on 16 vCPUs (AMD EPYC).", "rev-vdW-DF2 single point on a slab in our DFT code, with a search for lower electronic states, 3 runs (84 to 94 atoms): 15 to 453 s each on 16 vCPUs (AMD EPYC, Intel Xeon).", "r²SCAN+rVV10 single point on a slab in our DFT code, with a search for lower electronic states, 2 runs (84 to 94 atoms): 90 to 157 s each on 16 vCPUs (AMD EPYC).", "optB88-vdW single point on a slab in our DFT code, with a search for lower electronic states, 2 runs (84 to 94 atoms): 30 to 68 s each on 16 vCPUs (AMD EPYC, Intel Xeon).", "RPBE single point on a slab in our DFT code, with a search for lower electronic states, 2 runs (84 to 94 atoms): 39 to 42 s each on 16 vCPUs (AMD EPYC, Intel Xeon).", "searches for saddles and their ends with a learned potential, and not DFT (94 atoms): 28 s on one shared H100.", "rev-vdW-DF2 force constants of an adsorbate by finite differences in our DFT code, 2 runs (94 atoms): 509 to 612 s each on 16 vCPUs (AMD EPYC, Intel Xeon)."]}